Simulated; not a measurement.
{"formula": "Ti2Pt8Ge", "space_group": "Immm", "property": "optical response and colour of a metal", "method": {"name": "r²SCAN", "program": "dft", "known_error": "In our tests on 21 metals, its reflectance near 633 nm missed the measured one by 4 percentage points in the median, but by 19 to 28 in copper, TiN and AuAl₂, and in an earlier test by 38 in VN."}, "notes": ["The spectrum is that of independent particles, without local fields or spin–orbit coupling. The free electrons' damping isn't calculated, but taken as 0.1 eV. The transitions between bands are smeared by 0.1 eV, and their lifetimes, which would smooth peaks and dips, are left out.", "A reflectance is a flat surface's at normal incidence, and the colour is that of its mirror reflection in daylight. They and ε are means over polarisations. The film is free-standing and has that mean ε, and the sunlight is AM1.5G. The sphere is far smaller than the wavelength, and a value for a range is a mean over photon energy. The dip is the lowest clear local minimum from 390 to 750 nm, and its place is only rough.", "The lowest plasmon is taken as the first energy at which ε₁ rises through zero with an ε₂ under 2, or under 5 if that zero is sharp. The strongest peak of energy loss can lie far higher. Over 8 eV ε₁ often grazes zero, so the plasmon can be many eV wide, and another zero could have counted. Its energy hasn't been tested against measurement."], "structure": {"cell": {"a": 4.456, "b": 5.679, "c": 13.506}, "sites": [["Ti", "4i", 0, 0, 0.1885], ["Pt", "4g", 0, 0.2409, 0], ["Pt", "4j", 0.5, 0, 0.3145], ["Pt", "8l", 0, 0.262, 0.3617], ["Ge", "2c", 0.5, 0.5, 0]], "relaxed_in": "r²SCAN", "starting_structure": "a calculated one from the Alexandria database"}, "values": {"unscreened_plasma_energy_of_free_electrons_eV": 2.13, "least_unscreened_plasma_energy_over_polarisations_eV": 1.89, "polarisation_of_plasmon_and_onset": "along a", "lowest_plasmon_eV": 23.36, "interband_onset_eV": null, "reflectance_percent": {"450 nm": 60, "550 nm": 61, "633 nm": 57, "650 nm": 57}, "permittivity_at_633_nm": {"ε1": 12, "ε2": 32}, "dip_in_reflectance": {"wavelength_nm": 630, "reflectance_percent": 57}, "interband_ε2": {"0.5 eV": 36, "0.75 eV": 34, "1 eV": 39, "1.25 eV": 37, "1.5 eV": 37, "2 eV": 32, "3 eV": 25, "5 eV": 8.2}, "colour_CIELAB": {"L*": 82, "a*": -2, "b*": -1, "C*": 2}, "sunlight_absorbed_by_an_opaque_piece_percent": 41, "daylight_through_a_10_nm_film_percent": 12, "width_of_hyperbolic_range_eV": 0.0, "absorption_of_a_small_sphere_in_water_um2_per_um3": {"400 to 700 nm": 8.3, "700 to 1350 nm": 2.8}, "mean_interband_ε2_from_800_to_2500_nm": 37}, "ground_state": {"method": "r²SCAN", "program": "dft", "energy_above_hull_meV_per_atom": 85, "magnetic_order": "none"}, "notes_on_the_results": {"notes": ["The free electrons' plasma energy is 2.13 eV (2.5 along a, 2.0 along b and 1.9 along c). The plasmon is given for light polarised along a, where the crystal conducts best. That polarisation's ε₁ first rises through zero at 0.33 eV, but with an ε₂ of 78 that is too damped to count as a plasmon. The lowest zero that is sharp, or has little loss, is the plasmon at 23.36 eV.", "Up to 8 eV, the mean ε₂ of the transitions between bands has a local peak of 40 at 1.4 eV. For light polarised along a, the ε₂ of the transitions between bands is already over 1 at 0.3 eV, the lowest energy that is looked at, so no onset is given. A clear window, in which it stays under 1 just above the plasmon, is looked for only where the plasmon lies under 5 eV.", "At 633 nm, depending on the polarisation, it reflects 54% along a, 58% along b and 59% along c, a contrast of 6 points by the unrounded values.", "The absorption of a small sphere of it in water has no strong, clear peak between 0.5 and 5 eV, but rises to 66 μm² per μm³ by 5 eV. The sphere's plasmon needs ε₁ near −3.5 and a small ε₂.", "From 2.52 eV to 2.82 eV, ε₁ is negative for one polarisation and positive for another. But to count as hyperbolic it has to be larger in size than ε₂ in both, and no such range is 0.05 eV wide. Within that stretch it comes nearest at 2.64 eV, where ε is 5.3 + 29i along a, −5.9 + 31i along b and −3.2 + 30i along c."]}, "run_times": {"this_property": ["r²SCAN single point with independent-particle optics (11 atoms, 432 k-points, 194 bands, k·p interpolation between the k-points): 9.3 min on 4 vCPUs (Intel Xeon)."]}}